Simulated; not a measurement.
{"reaction": "[RuO(OH)₄] + H₃PO₄ ⇌ [RuO₂(H₂PO₄)(OH)(H₂O)] + H₂O", "what": "Exchange of hydroxide, oxide or water for H₃PO₄, to give Ru(VI) with 1 × phosphate, at a net charge of 0", "ligand": {"name": "phosphate", "as_a_neutral_molecule": "H₃PO₄", "SMILES_without_its_movable_protons,_and_with_its_donors_numbered": "[O-:1]P([O-:2])([O-:3])=[O:4]"}, "about": "An equilibrium in water at 25 °C and infinite dilution, of the sort that decides what wet etches, cleans and polishes dissolve and keep in solution. A complex here has one central atom, and is given in its lowest form found, with whatever number of bound waters that has. Ions and ligands are crossed to fill series, so many of these species would really precipitate, polymerise or react further, or form too slowly to be seen, and none of that is considered.", "series": ["Exchange of hydroxide, oxide or water for H₃PO₄, to give M(VI) with 1 × phosphate, at a net charge of 0", "Exchange of hydroxide, oxide or water for L, with a charge of 0, to give Ru(VI) with 1 × L, at a net charge of 0", "Exchange of hydroxide, oxide or water for H₃PO₄, to give Ru(VI) with n × phosphate, at a net charge of 0", "Exchange of hydroxide, oxide or water for H₃PO₄, to give Ru(VI) with 1 × phosphate, at a net charge of q"], "method": {"solvent": "There are two models of the water, both inside a continuum. The fuller one gives each solute 12 explicit outer waters, beyond any that are bound to its centre. The other has no outer waters. The continuum has no hydrogen bonds, and hydrates small or highly charged ions too weakly, so without outer waters a reaction that neutralises charge is often too favourable by many powers of ten.", "structures": "The learned potential OrbMol-v2, with a cheap continuum and corrections from DFT, searched the number of bound waters, the donors, the protons' places, the shape and the conformation. The lowest forms were then relaxed in B3LYP-D4 by PySCF, in C-PCM water with SMD's radii, with def2-SVP on H to F, def2-TZVP on heavier atoms (less the main groups' f functions), and diffuse functions on N, chalcogens and halogens. They were ranked by their free energy in ωB97M-V, the main method, less 8 kJ/mol for each bound water, which is our estimate of its gain from outer waters. The lowest was given outer waters, as were any close second and any likely form with one or two more bound waters, which may last only among outer ones. The lowest of those was then taken, by that method and the potential's vibrations, or by DFT's own where those were in doubt. It's used in every method. The model with no outer waters uses the form from which that cluster was begun, which needn't be its own lowest. Except under its clusters, a species is described below as it is with no outer waters.", "outer_waters": "The learned potential searched about 250 arrangements of the outer waters on that form, and B3LYP-D4 relaxed the whole of the likeliest cluster in which the solute keeps its protons and ligands. Its vibrations are from one-sided differences of DFT's forces, less the potential's estimate of their anharmonic error. A solute X has the chemical potential of X(H₂O)₁₂, less that of (H₂O)₁₂ at a twelfth of the liquid's concentration. One minimum so stands for the liquid's many arrangements. Bound waters may come off as it relaxes, which leaves more than 12 outer ones, and those further ones are subtracted at water's own chemical potential. The solute's conformation isn't searched again among the waters, so it may keep an inner hydrogen bond that they would really open. A free ligand, or an ion with only water's ligands, usually has the mean of two or three independent searches. Any CCSD(T) value with outer waters is ωB97M-V's, plus what CCSD(T) changes in the reaction without them, in which each proton is for this counted as H₃O⁺ less H₂O. There is none if a species has another form among the waters.", "free_energies": "All methods share the terms for nuclear motion: a rigid rotor with B3LYP-D4's unscaled harmonic vibrations, from differences of its forces, with Grimme's free-rotor entropy for modes under about 100 cm⁻¹. Small imaginary wavenumbers, which waters' nearly free turns often give, count as real. The terms include the spin's multiplicity and the symmetry number, which for a complex and its clusters is that of its donors on the nearest ideal polyhedron, halved if it's chiral and its ligand isn't. A linear complex has the whole molecule's, if that is larger. Other forms, conformers and orbital degeneracy aren't counted. Solutes are at 1 mol/L, and water is the pure liquid.", "stand_ins": "So it searched again, with a closed-shell element standing in for the centre, for the outer waters of [RuO(OH)₄], and for the outer waters of [RuO₂(H₂PO₄)(OH)(H₂O)]. DFT relaxed both results with the real element, and the second was taken if it was clearly lower or a new form.", "energies": "Final energies are single points by PySCF, in the def2-TZVPD basis with density fitting, in SMD's continuum of water at 25 °C, with SMD18's radii for Br and I and at least 2 Å for each metal. Elements past Kr have def2's scalar-relativistic core potentials, and there is no other relativity, no spin–orbit coupling and no counterpoise correction. The second continuum is C-PCM, with 1.2 times the van der Waals radii (1.32 Å for H, and at least 2.4 Å for metals) and no surface tensions. The values in a vacuum are on the same structures. There most ions with two or more negative charges don't bind their last electrons, which only the basis holds in. CCSD(T) is a composite estimate of its basis limit in a vacuum, with ωB97M-V's solvation energy added: Hartree–Fock in quadruple zeta, MP2's correlation extrapolated from triple and quadruple zeta (both by PySCF), and Psi4's DLPNO-CCSD(T) less its local MP2 in triple zeta, with its normal cut-offs, but for a tight one on pairs and looser ones on triples. The bases are jun-cc-pV(n+d)Z for H, B to F and Al to Cl, cc-pwCVnZ for the d block, and aug-cc-pwCVnZ less its highest diffuse shell for the heavier p block, with core potentials from Cu on. The d block's outer cores and the heavier p block's d shells are correlated, and other cores are frozen. On 14 small reactions of ours, the local approximation was 0.014 eV (0.6% of their mean size) from canonical CCSD(T) on average, and at most 0.04 eV (3%), and bound every complex a little too weakly. The local approximation can err more for a metal's oxo ions than for other species. On seven such reactions it was within 0.04 eV of canonical CCSD(T) for four, and off by 1.0, 2.2 and 2.3 powers of ten for the rest, the last being for HMnO₄'s pKa with no outer waters, which it puts at −2.0 against the canonical −4.3 (about 50% off).", "water": "With outer waters, a water molecule's chemical potential is the step from (H₂O)₁₂ to (H₂O)₁₃, by the means of about 16 searches of each. Without them, it's that of one molecule in the continuum, at 55.34 mol/L.", "properties": "Charges, spins and Wiberg's bond orders are of ωB97M-V's orbitals in SMD, in intrinsic atomic orbitals that are built on the free atoms' Hartree–Fock orbitals. The frontier levels are that calculation's too, where the lowest empty one is often a diffuse state, and the dipole is about the centre of mass.", "tests": "Of 464 species that were searched again with twice the starts, 13 came out over 14 kJ/mol lower with outer waters, which is 2.5 powers of ten in a constant, and 13 as much higher. The largest fall was 25 kJ/mol. Of 925 searches of outer waters on ions that had several, 1 ended over 25 kJ/mol above their middle one, or the lower of two. Such a stray is left out, but wouldn't be noticed in a complex with a ligand, which nearly always has only one. In 189 reactions with no outer waters, ωB97M-V/def2-QZVPPD was 2.9 kJ/mol from the main method on average (4.2% of their free energies' mean size). In 189 reactions with no outer waters, ωB97M-V by Psi4 was 0.9 kJ/mol from the main method on average (1.3% of their free energies' mean size).", "runs": "The runs below include those on rival forms, whose warnings needn't apply to the forms that are used."}, "doubts": ["Some of these results are doubtful; see the notes after them."], "results": [{"model": "with 12 outer waters", "equation": "[RuO(OH)₄] + H₃PO₄ ⇌ [RuO₂(H₂PO₄)(OH)(H₂O)] + H₂O", "known_error": "We found too few measured constants of this sort to check it. As a rough guide, this is the check of our binding constants. Against 553 binding constants that were measured, or follow from measured constants, ωB97M-V's values with 12 outer waters were 2.5 powers of ten off on average (50% of their mean size), with a mean error of +1.8.", "scatter": "Independent searches of one solute's outer waters scatter by about 6 kJ/mol, which here is a standard deviation of about 1.3 in the value.", "log₁₀ K of exchange": {"ωB97M-V": -0.5, "PBE0-D3(BJ)": -0.6, "r²SCAN-D4": -2.8}}, {"model": "with no outer waters", "equation": "[RuO(OH)₄] + H₃PO₄ ⇌ [RuO₂(H₂PO₄)(OH)(H₂O)] + H₂O", "known_error": "We found too few measured constants of this sort to check it. As a rough guide, this is the check of our binding constants. Against 553 binding constants that were measured, or follow from measured constants, ωB97M-V's values with no outer waters were 9.3 powers of ten off on average (185% of their mean size), with a mean error of +9.3.", "log₁₀ K of exchange": {"ωB97M-V": -2.1, "PBE0-D3(BJ)": -2.2, "r²SCAN-D4": -2.9, "LC-ωPBE-D3(BJ)": -1.9}, "in_another_continuum": {"ωB97M-V in C-PCM": -3.3}}], "free_energy's_parts_kJ_per_mol": {"ωB97M-V energy in a vacuum": 27.7, "ωB97M-V SMD solvation": -28.5, "B3LYP-D4 nuclear motion, with spin and symmetry": 12.8, "total with no outer waters": 12.1, "ωB97M-V change to the model with outer waters": -8.9, "total with 12 outer waters": 3.1}, "species": [{"species": "[RuO(OH)₄]", "spin": "singlet", "spins_tried": ["triplet", "singlet"], "coordination_number": 5, "shape": "distorted square pyramidal", "bonds_to_the_centre": [{"donor": "O", "B3LYP-D4_lengths_Å": [1.636], "ωB97M-V_bond_orders": [1.68]}, {"donor": "OH", "B3LYP-D4_lengths_Å": [1.892, 1.893, 1.893, 1.893], "ωB97M-V_bond_orders": [0.7, 0.7, 0.7, 0.7]}], "ωB97M-V_charges_e": {"Ru": 1.88, "OH, on average": -0.37, "O": -0.41}, "most_positive_proton": {"on": "O", "ωB97M-V_charge_e": 0.408, "B3LYP-D4_bond_length_Å": 0.976}, "ωB97M-V_levels_eV": {"highest filled": -11.274, "lowest empty": -1.442}, "ωB97M-V_dipole_D": 0.6, "ωB97M-V_SMD_solvation_energy_kJ_per_mol": -49.8, "CCSD_T1_diagnostic": 0.0247, "B3LYP-D4_zero_point_energy_kJ_per_mol": 158.2, "symmetry_number": 4, "searched": {"relaxations by the learned potential": 660, "constitutions ranked by DFT": 39, "forms that DFT began to relax": 20}, "other_forms": [{"form": "[RuO₂(OH)₂(H₂O)]", "spin": "triplet", "shape": "trigonal bipyramidal", "donors": {"O": 2, "OH": 2, "H₂O": 1}, "free_energy_above_it_with_no_outer_waters_kJ_per_mol": {"ωB97M-V": 28.6, "PBE0-D3(BJ)": 22.5, "r²SCAN-D4": 25.8, "LC-ωPBE-D3(BJ)": 19.2}}], "forms_compared_with_outer_waters": {"about": "Each is from its own search, and as DFT left it. Their free energies are by ωB97M-V and the learned potential's vibrations, and are unsure by about 10 kJ/mol. ", "forms": [{"form": "[RuO(OH)₄]", "spin": "singlet", "shape": "square pyramidal", "donors": {"OH": 4, "O": 1}, "free_energy_kJ_per_mol": 0}, {"form": "[RuO₂(OH)₂(H₂O)]", "spin": "triplet", "shape": "trigonal bipyramidal", "donors": {"O": 2, "OH": 2, "H₂O": 1}, "free_energy_kJ_per_mol": 9}]}, "its_clusters_with_outer_waters": [{"hydrogen_bonds_given_to_the_outer_waters": 3, "hydrogen_bonds_taken_from_them": 4, "ωB97M-V_charge_on_them_e": 0.06, "B3LYP-D4_bonds_to_the_centre_Å": {"O": [1.637], "OH": [1.889, 1.89, 1.891, 1.909]}, "ωB97M-V_chemical_potential_less_that_with_no_outer_waters_kJ_per_mol": 18.0}, {"hydrogen_bonds_given_to_the_outer_waters": 4, "hydrogen_bonds_taken_from_them": 5, "ωB97M-V_charge_on_them_e": 0.05, "B3LYP-D4_bonds_to_the_centre_Å": {"O": [1.636], "OH": [1.89, 1.891, 1.895, 1.902]}, "ωB97M-V_chemical_potential_less_that_with_no_outer_waters_kJ_per_mol": 11.6}, {"hydrogen_bonds_given_to_the_outer_waters": 3, "hydrogen_bonds_taken_from_them": 5, "ωB97M-V_charge_on_them_e": 0.02, "B3LYP-D4_bonds_to_the_centre_Å": {"O": [1.636], "OH": [1.887, 1.889, 1.899, 1.905]}, "ωB97M-V_chemical_potential_less_that_with_no_outer_waters_kJ_per_mol": 22.0}]}, {"species": "H₃PO₄", "spin": "singlet", "the_ligands'_movable_protons_are_on": {"phosphoryl O": 3}, "most_positive_proton": {"on": "O", "ωB97M-V_charge_e": 0.447, "B3LYP-D4_bond_length_Å": 0.974}, "ωB97M-V_most_negative_donor's_charge_e": -1.07, "ωB97M-V_levels_eV": {"highest filled": -11.411, "lowest empty": 0.732}, "ωB97M-V_dipole_D": 5.22, "ωB97M-V_SMD_solvation_energy_kJ_per_mol": -77.8, "CCSD_T1_diagnostic": 0.0125, "B3LYP-D4_zero_point_energy_kJ_per_mol": 125.3, "symmetry_number": 1, "searched": {"relaxations by the learned potential": 176, "constitutions ranked by DFT": 1, "forms that DFT began to relax": 5}, "its_clusters_with_outer_waters": [{"hydrogen_bonds_given_to_the_outer_waters": 3, "hydrogen_bonds_taken_from_them": 3, "ωB97M-V_charge_on_them_e": 0.23, "ωB97M-V_chemical_potential_less_that_with_no_outer_waters_kJ_per_mol": -22.8}, {"hydrogen_bonds_given_to_the_outer_waters": 3, "hydrogen_bonds_taken_from_them": 5, "ωB97M-V_charge_on_them_e": 0.2, "ωB97M-V_chemical_potential_less_that_with_no_outer_waters_kJ_per_mol": -31.6}, {"hydrogen_bonds_given_to_the_outer_waters": 3, "hydrogen_bonds_taken_from_them": 4, "ωB97M-V_charge_on_them_e": 0.23, "ωB97M-V_chemical_potential_less_that_with_no_outer_waters_kJ_per_mol": -32.0}]}, {"species": "[RuO₂(H₂PO₄)(OH)(H₂O)]", "spin": "singlet", "spins_tried": ["triplet", "singlet"], "coordination_number": 5, "shape": "trigonal bipyramidal", "opposite_each_other": ["H₂O and phosphoryl O of H₂PO₄"], "bonds_to_the_centre": [{"donor": "phosphoryl O of H₂PO₄", "B3LYP-D4_lengths_Å": [2.0], "ωB97M-V_bond_orders": [0.43]}, {"donor": "O", "B3LYP-D4_lengths_Å": [1.68, 1.681], "ωB97M-V_bond_orders": [1.5, 1.49]}, {"donor": "OH", "B3LYP-D4_lengths_Å": [1.875], "ωB97M-V_bond_orders": [0.76]}, {"donor": "H₂O", "B3LYP-D4_lengths_Å": [2.132], "ωB97M-V_bond_orders": [0.27]}], "ωB97M-V_charges_e": {"Ru": 1.83, "H₂PO₄": -0.56, "O, on average": -0.55, "H₂O": 0.21, "OH": -0.39}, "the_ligands'_movable_protons_are_on": {"phosphoryl O": 2}, "most_positive_proton": {"on": "O", "ωB97M-V_charge_e": 0.451, "B3LYP-D4_bond_length_Å": 0.975}, "ωB97M-V_levels_eV": {"highest filled": -10.312, "lowest empty": -2.203}, "ωB97M-V_dipole_D": 5.51, "ωB97M-V_SMD_solvation_energy_kJ_per_mol": -125.2, "CCSD_T1_diagnostic": 0.0231, "B3LYP-D4_zero_point_energy_kJ_per_mol": 223.3, "symmetry_number": 1, "searched": {"relaxations by the learned potential": 440, "constitutions ranked by DFT": 59, "forms that DFT began to relax": 18}, "other_forms": [{"form": "[RuO₂(H₂PO₄)(OH)(H₂O)]", "spin": "triplet", "shape": "trigonal bipyramidal", "donors": {"phosphoryl O of H₂PO₄": 1, "O": 2, "H₂O": 1, "OH": 1}, "the_ligands'_movable_protons_are_on": {"phosphoryl O": 2}, "free_energy_above_it_with_no_outer_waters_kJ_per_mol": {"ωB97M-V": -4.5, "PBE0-D3(BJ)": -9.9, "r²SCAN-D4": -4.9, "LC-ωPBE-D3(BJ)": -16.3}}, {"form": "[RuO(HPO₄)(OH)₂]", "spin": "singlet", "shape": "square pyramidal", "donors": {"phosphoryl O of HPO₄": 2, "OH": 2, "O": 1}, "the_ligands'_movable_protons_are_on": {"phosphoryl O": 1}, "free_energy_above_it_with_no_outer_waters_kJ_per_mol": {"ωB97M-V": 4.9, "PBE0-D3(BJ)": 5.2, "r²SCAN-D4": 4.3, "LC-ωPBE-D3(BJ)": 5.5}}], "B3LYP-D4_harmonic_wavenumbers_cm⁻¹": "38 54 87 139 173 183 202 238 242 256 289 299 302 312 376 379 409 460 496 567 652 680 781 810 862 883 895 946 979 1009 1040 1175 1254 1595 3321 3698 3736 3741 3772", "B3LYP-D4_atoms_Å": "Ru 0.000 0.000 0.000; O -2.670 1.692 1.551; P -1.651 1.162 2.495; O -0.328 0.704 1.844; O -2.116 -0.105 3.323; O -1.260 2.181 3.646; O -0.150 -1.595 0.505; O 1.288 1.059 -0.212; O 0.356 -0.780 -1.952; O -1.590 0.672 -0.733; H -2.981 -0.024 3.762; H 0.217 -0.111 -2.648; H -1.059 3.085 3.345; H -2.119 1.127 -0.026; H 1.264 -1.114 -2.078", "forms_compared_with_outer_waters": {"about": "Each is from its own search, and as DFT left it. Their free energies are by ωB97M-V and the learned potential's vibrations, and are unsure by about 10 kJ/mol. ", "forms": [{"form": "[RuO₂(H₂PO₄)(OH)(H₂O)]", "spin": "singlet", "shape": "trigonal bipyramidal", "donors": {"phosphoryl O of H₂PO₄": 1, "O": 2, "H₂O": 1, "OH": 1}, "the_ligands'_movable_protons_are_on": {"phosphoryl O": 2}, "free_energy_kJ_per_mol": 0}, {"form": "[RuO₂(H₂PO₄)(OH)(H₂O)]", "spin": "triplet", "shape": "trigonal bipyramidal", "donors": {"phosphoryl O of H₂PO₄": 1, "O": 2, "H₂O": 1, "OH": 1}, "the_ligands'_movable_protons_are_on": {"phosphoryl O": 2}, "free_energy_kJ_per_mol": 1}]}, "its_clusters_with_outer_waters": [{"hydrogen_bonds_given_to_the_outer_waters": 4, "hydrogen_bonds_taken_from_them": 3, "ωB97M-V_charge_on_them_e": 0.31, "B3LYP-D4_bonds_to_the_centre_Å": {"phosphoryl O of H₂PO₄": [2.022], "O": [1.676, 1.682], "OH": [1.884], "H₂O": [2.072]}, "ωB97M-V_chemical_potential_less_that_with_no_outer_waters_kJ_per_mol": -29.5}], "the_first_cluster's_B3LYP-D4_atoms_Å": "Ru 0.000 0.000 0.000; O -1.823 2.465 1.776; P -1.345 1.301 2.613; O -1.007 0.059 1.753; O -2.408 0.763 3.623; O -0.101 1.688 3.487; O -1.054 -1.181 -0.569; O 1.472 -0.026 0.802; O 0.993 -0.099 -1.816; O -0.521 1.737 -0.509; H -2.853 1.457 4.234; H 1.635 0.674 -1.914; H 0.621 2.276 3.037; H -1.092 2.137 0.195; H 1.554 -0.939 -1.854; O -1.016 2.591 -3.063; H -1.016 1.823 -3.655; H -0.872 2.215 -2.163; O -0.346 4.758 1.306; H -0.662 5.486 1.862; H -0.945 4.003 1.503; O 1.195 -3.555 0.433; H 1.657 -3.132 -0.325; H 1.857 -4.142 0.825; O 2.447 -2.259 -1.719; H 3.364 -1.977 -1.439; H 2.559 -2.779 -2.529; O 1.630 3.247 2.461; H 1.043 3.899 2.008; H 2.241 2.905 1.765; O 4.637 0.045 1.372; H 4.245 0.917 1.123; H 5.505 0.255 1.749; O -3.598 2.527 5.059; H -3.666 3.254 4.385; H -3.037 2.880 5.767; O 3.470 2.412 0.587; H 3.170 2.263 -0.346; H 4.127 3.123 0.531; O 2.688 1.899 -1.986; H 3.461 1.663 -2.521; H 2.259 2.673 -2.452; O 4.862 -1.478 -0.872; H 4.799 -0.904 -0.064; H 5.345 -0.947 -1.523; O -3.669 4.179 2.911; H -3.007 3.615 2.444; H -3.241 5.044 3.002; O 1.369 3.914 -3.151; H 0.479 3.482 -3.219; H 1.636 4.098 -4.064"}], "notes_on_the_results": {"doubts": ["[RuO(OH)₄]: In a cluster with outer waters: It has an imaginary wavenumber of 113i cm⁻¹, which was counted as real, so it may not be a minimum.", "[RuO₂(H₂PO₄)(OH)(H₂O)]: Its closed shell is unstable: letting the spins polarise lowers PBE0's energy by 0.06 eV in a small basis, but the energies are the closed shell's.", "[RuO₂(H₂PO₄)(OH)(H₂O)]: In a cluster with outer waters: Its closed shell is unstable: letting the spins polarise lowers PBE0's energy by 0.06 eV in a small basis, but the energies are the closed shell's."]}, "run_times": ["a search by a learned potential (OrbMol-v2, with a cheap continuum), with single points by B3LYP-D4 in C-PCM water in PySCF, 4 runs (3 to 13 atoms): 18 to 160 s each on 8 vCPUs (AMD EPYC).", "relaxation of the likeliest forms by B3LYP-D4 in C-PCM water, in PySCF, 6 runs (10 to 18 atoms): 38 to 2,833 s each on 8 vCPUs (AMD EPYC, Intel Xeon).", "a search by a learned potential (OrbMol-v2, with a cheap continuum), with single points and forces by B3LYP-D4 in C-PCM water in PySCF, 3 runs (13 atoms): 103 to 209 s each on 8 vCPUs (AMD EPYC, Intel Xeon).", "relaxation of the likeliest forms by B3LYP-D4 in C-PCM water, in PySCF, 3 runs (3 to 10 atoms): 17 to 259 s each on 4 vCPUs (AMD EPYC, Intel Xeon).", "vibrations by B3LYP-D4 in C-PCM water, in PySCF, 4 runs (3 to 10 atoms): 5 to 292 s each on 4 vCPUs (AMD EPYC).", "def2-TZVPD single points in PySCF, in four functionals in SMD water, and in ωB97M-V also in C-PCM and a vacuum, 19 runs (3 to 18 atoms): 11 to 836 s each on 4 vCPUs (AMD EPYC, Intel Xeon).", "a search for forms with more bound waters by a learned potential (OrbMol-v2, with a cheap continuum), with single points by B3LYP-D4 in C-PCM water in PySCF, 2 runs (13 to 18 atoms): 35 to 153 s each on 8 vCPUs (Intel Xeon).", "a search of outer waters by a learned potential (OrbMol-v2, with a cheap continuum), 11 runs (44 to 51 atoms): 585 to 1,074 s each on 32 vCPUs (AMD EPYC, Intel Xeon).", "relaxation with outer waters by B3LYP-D4 in C-PCM water, in PySCF, 19 runs (44 to 51 atoms): 502 to 1,854 s each on 16 vCPUs (AMD EPYC, Intel Xeon).", "a search of outer waters by a learned potential (OrbMol-v2, with a cheap continuum), with a closed-shell stand-in for the centre, 8 runs (46 to 51 atoms): 616 to 1,390 s each on 32 vCPUs (AMD EPYC, Intel Xeon).", "def2-TZVPD single points in PySCF, in three functionals in SMD water, 9 runs (44 to 46 atoms): 518 to 1,621 s each on 16 vCPUs (AMD EPYC, Intel Xeon).", "vibrations with outer waters by B3LYP-D4 in C-PCM water, in PySCF, 11 runs (44 to 51 atoms): 1,044 to 2,510 s each on 32 vCPUs (AMD EPYC, Intel Xeon).", "a search by a learned potential (OrbMol-v2, with a cheap continuum), with single points and forces by B3LYP-D4 in C-PCM water in PySCF, 2 runs (18 to 21 atoms): 360 to 943 s each on 16 vCPUs (AMD EPYC).", "vibrations by B3LYP-D4 in C-PCM water, in PySCF, 3 runs (12 to 15 atoms): 131 to 348 s each on 16 vCPUs (AMD EPYC).", "def2-TZVPD single points in PySCF, in three functionals in SMD water, 2 runs (51 atoms): 1,031 to 1,876 s each on 32 vCPUs (AMD EPYC, Intel Xeon)."]}